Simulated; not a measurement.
{"formula": "CsCoMnCl6", "space_group": "C2", "property": "altermagnetism and spin splitting", "method": {"name": "r²SCAN+U+rVV10 (U = 2.3 eV on Co and 1.7 eV on Mn)", "program": "dft", "known_error": "Its classing of a given order agreed with a second analysis for all 137 antiferromagnets in our tests, so it is as sure as the calculated order and structure."}, "notes": ["These values belong to the calculated collinear order, which may well not be the real one, and another order would have others.", "In the calculated order, spins are opposed in all of the Co–Mn pairs at 3.59 Å and in none at 3.64 Å. The real crystal's pattern can be another.", "The remaining notes are on the crystal's structure and ground state.", "In our tests on five chlorides and bromides, the gap in r²SCAN with a U was up to 1.5 eV too narrow.", "r²SCAN+U+rVV10 can choose the wrong magnetic order, or give one to a crystal that really has none."], "caution": "The crystal's structure or ground state is in some doubt; see the notes after the results.", "structure": {"cell": {"a": 6.145, "b": 11.09, "c": 7.783, "beta": 92.09}, "sites": [["Cs", "2a", 0, 0, 0], ["Co", "2b", 0, 0.3426, 0.5], ["Mn", "2b", 0, 0.6662, 0.5], ["Cl", "4c", 0.1354, 0.4976, 0.3214], ["Cl", "4c", 0.308, 0.6807, 0.672], ["Cl", "4c", 0.1843, 0.808, 0.3142]], "relaxed_in": "r²SCAN+U+rVV10 (U = 2.3 eV on Co and 1.7 eV on Mn)", "starting_structure": "a calculated one from the Alexandria database"}, "values": {"is_altermagnet": false, "largest_spin_moment_within_a_sphere_μB": 3.8}, "ground_state": {"method": "r²SCAN+U+rVV10", "program": "dft", "energy_above_hull_meV_per_atom": 63, "magnetic_order": "antiferromagnetic", "kind_of_order_is_decided_in_this_method": false}, "notes_on_the_results": {"notes": ["It isn't an altermagnet, since a translation takes one spin's atoms to the other's, which makes the two spins' bands the same at every k-point. None of the orders that were searched is one.", "The remaining notes are on the crystal's structure and ground state.", "The crystal's relaxation moved far from the starting structure.", "The magnetic order is undecided, since the lowest states are too close to rank with confidence.", "The gap depends on the order: in r²SCAN+U+rVV10 and on the same k-points, another state, with a net moment of 1.0 μB per formula unit, has a gap that is 0.05 eV narrower."]}}